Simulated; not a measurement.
{"formula": "C14H14BrF3O2", "space_group": "P-1", "property": "orbital make-up of the electronic states", "method": {"name": "r²SCAN+rVV10, with Löwdin's projections of the states", "program": "our DFT code", "known_error": "In our tests on 61 crystals, our DFT code and VASP agreed within 0.05 eV on a centre and 1 point on a share nine times in ten, but another choice of orbitals often changes a share by 10 to 60% of itself, and typically moves a centre by 0.1 eV, or by 0.3 for an early metal's d and 0.7 for a metal's p."}, "notes": ["Our DFT code projects the states on free atoms' orbitals, made orthogonal by Löwdin's method, and our own script averages over energy, so counts and shares are approximate.", "A shell's centre is the mean energy of the middle 80% of its filled states, over all its element's atoms, and its marks are the means around their 10% and 90% points. Its count includes its share of the bonds, so a formally empty shell has one too.", "Energies are from the valence-band top, and states are counted down to −12 eV. A shell may have gaps between its marks, so its centre is a mean and needn't be a level. Weight in a distant band can pull a mark far out, and the centre too.", "The shares of the highest filled and the lowest empty state are means over any states that are degenerate with them. Those within 0.3 eV can differ, since a flatter band nearby can outweigh that state.", "The rest of the states lies in shells that aren't named, such as most elements' outer s, or in no orbital, as between the atoms.", "These states are calculated without spin–orbit coupling, which would split Br 4p.", "The remaining notes are on the crystal's structure and ground state.", "In a crystal of molecules, the gap in r²SCAN+rVV10 was typically 35 to 45% narrower than by G₀W₀ in our tests."], "caution": "Some of these results are doubtful; see the notes after them.", "structure": {"cell": {"a": 7.963, "b": 8.962, "c": 10.384, "alpha": 95.22, "beta": 111.57, "gamma": 104.5}, "sites": [["C", "2i", 0.0023, 0.0849, 0.293], ["C", "2i", 0.0258, 0.3776, 0.8394], ["C", "2i", 0.0257, 0.5277, 0.2588], ["C", "2i", 0.0962, 0.5409, 0.681], ["C", "2i", 0.107, 0.6971, 0.0966], ["C", "2i", 0.107, 0.0393, 0.2067], ["C", "2i", 0.1412, 0.1571, 0.4438], ["C", "2i", 0.2031, 0.3542, 0.8767], ["C", "2i", 0.2308, 0.9464, 0.2839], ["C", "2i", 0.2711, 0.5146, 0.7201], ["C", "2i", 0.2751, 0.9506, 0.4218], ["C", "2i", 0.2833, 0.8297, 0.2031], ["C", "2i", 0.3273, 0.4222, 0.8177], ["C", "2i", 0.3896, 0.9126, 0.1189], ["H", "2i", 0.005, 0.9685, 0.1035], ["H", "2i", 0.0318, 0.7443, 0.0069], ["H", "2i", 0.0709, 0.8319, 0.7515], ["H", "2i", 0.0558, 0.613, 0.6039], ["H", "2i", 0.1055, 1.019, 0.7082], ["H", "2i", 0.0731, 0.1876, 0.5118], ["H", "2i", 0.1632, 0.5087, 0.2892], ["H", "2i", 0.1602, 0.6105, 0.0565], ["H", "2i", 0.1906, 0.1444, 0.1862], ["H", "2i", 0.247, 0.2822, 0.9537], ["H", "2i", 0.2512, 0.2628, 0.4493], ["H", "2i", 0.3478, 0.8751, 0.4799], ["H", "2i", 0.4635, 0.4021, 0.846], ["H", "2i", 0.5237, 0.8349, 0.354], ["O", "2i", 0.2352, 0.0472, 0.5081], ["O", "2i", 0.4044, 0.7556, 0.2915], ["Br", "2i", 0.4362, 0.6061, 0.635], ["F", "2i", 0.2887, 0.9867, 0.027], ["F", "2i", 0.4315, 0.8093, 0.0425], ["F", "2i", 0.446, 0.9792, 0.7941]], "relaxed_in": "r²SCAN+rVV10", "starting_structure": "a measured one from the Crystallography Open Database"}, "values": {"filled_shells": {"C 2p": {"electrons_per_atom": 2.7, "centre_eV": -5.14, "lower_mark_eV": -9.7, "upper_mark_eV": -1.3}, "H 1s": {"electrons_per_atom": 0.7, "centre_eV": -5.66, "lower_mark_eV": -10.2, "upper_mark_eV": -2.8}, "O 2p": {"electrons_per_atom": 4.5, "centre_eV": -4.52, "lower_mark_eV": -9.3, "upper_mark_eV": -1.2}, "Br 4p": {"electrons_per_atom": 5.0, "centre_eV": -2.46, "lower_mark_eV": -5.5, "upper_mark_eV": -0.9}, "F 2p": {"electrons_per_atom": 5.1, "centre_eV": -6.25, "lower_mark_eV": -9.7, "upper_mark_eV": -4.4}}, "shares_within_0.3_eV_of_the_valence_band_top_percent": {"C 2p": 66, "O 2p": 24, "H 1s": 6, "Br 4p": 1, "F 2p": 1, "the rest": 2}, "shares_within_0.3_eV_of_the_conduction_band_bottom_percent": {"C 2p": 87, "H 1s": 3, "Br 4p": 1, "the rest": 9}, "shares_of_the_highest_filled_state_percent": {"C 2p": 69, "O 2p": 22, "H 1s": 7, "F 2p": 1, "the rest": 2}, "shares_of_the_lowest_empty_state_percent": {"C 2p": 86, "H 1s": 3, "the rest": 10}}, "ground_state": {"method": "r²SCAN+rVV10", "program": "our DFT code", "energy_above_hull_meV_per_atom": 226, "magnetic_order": "none"}, "notes_on_the_results": {"notes": ["What a shell has below the lowest energy that is counted, as in the 2s bands of N, O and F, is left out, so its count can be short. That limit may run through a band here, so the marks and centres of H 1s may depend on it.", "The remaining notes are on the crystal's structure and ground state.", "Its volume ends 9% smaller and its cell's b ends 6% shorter than in the measured structure from which it began. The calculation leaves out thermal and zero-point expansion."]}, "run_times": {"this_property": ["Our DFT code, r²SCAN+rVV10 single point with density of states (68 atoms, 36 k-points, 336-point k-mesh for the density of states): 7.0 min on 16 vCPUs (Intel Xeon)."]}}